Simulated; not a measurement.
{"formula": "(H3O)AsF6", "space_group": "P-1", "property": "band gap", "method": {"name": "HSE06, without phonons or spin–orbit coupling, but for the values that name the coupling", "program": "dft", "known_error": "In our tests on crystals of molecules or rare-gas atoms, HSE06's gap was 2 to 4.6 eV narrower than our G₀W₀'s and 3.8 narrower than one measured band gap, though 0.3 above one edge of absorption."}, "notes": ["Coordinates of k are in the reciprocal axes of the conventional cell."], "caution": "The crystal's structure or ground state is in some doubt; see the notes after the results.", "structure": {"cell": {"a": 4.703, "b": 6.322, "c": 7.305, "alpha": 88.12, "beta": 86.61, "gamma": 78.57}, "sites": [["H", "2i", 0.0688, 0.1345, 0.1751], ["H", "2i", 0.1206, 0.3673, 0.2396], ["H", "2i", 0.0823, 0.7657, 0.6303], ["As", "2i", 0.4786, 0.7608, 0.2575], ["O", "2i", 0.0179, 0.7322, 0.7578], ["F", "2i", 0.2446, 0.8984, 0.0941], ["F", "2i", 0.1823, 0.8217, 0.4191], ["F", "2i", 0.3051, 0.3704, 0.5746], ["F", "2i", 0.2439, 0.2997, 0.9075], ["F", "2i", 0.365, 0.5221, 0.2103], ["F", "2i", 0.4253, 0.9967, 0.6988]], "relaxed_in": "r²SCAN+rVV10", "starting_structure": "a calculated one from the Materials Project"}, "values": {"band_gap_eV": 7.95, "gap_type": "indirect", "valence_top_at": "zone-boundary point k = (0, 0.5, 0.5)", "conduction_bottom_at": "Γ", "least_direct_gap_eV": 8.0, "least_direct_gap_at": "Γ", "band_gap_with_spin_orbit_eV": 7.95}, "ground_state": {"method": "r²SCAN+rVV10", "program": "dft", "energy_above_hull_meV_per_atom": 0, "band_gap_eV": 6.29, "magnetic_order": "none"}, "notes_on_the_results": {"notes": ["Spin–orbit coupling doesn't change the gap in r²SCAN on this structure, and so is taken not to change HSE06's.", "The remaining notes are on the crystal's structure and ground state.", "The crystal's relaxation moved far from the starting structure."]}, "run_times": {"this_property": ["HSE06 single point with band energies (22 atoms, 24 k-points, bands at 5 k-points): 14 s on 16 vCPUs (AMD EPYC).", "r²SCAN single point (22 atoms, 48 k-points): 12 s on 4 vCPUs (AMD EPYC).", "r²SCAN single point (22 atoms, 192 k-points): 13 s on 16 vCPUs (AMD EPYC).", "r²SCAN single point with band energies, 2 runs (22 atoms, 48 k-points): 6 s (bands at 29 k-points) and 8 s (bands at 185 k-points) on 16 vCPUs (AMD EPYC).", "r²SCAN+SOC single point with band energies (22 atoms, 48 k-points, with a search for the band edges over many further k-points): 17 s on 16 vCPUs (AMD EPYC).", "Together these used 16 vCPU-minutes.", "Of these, the runs added for a study of the band edges with spin–orbit coupling (methods run: r²SCAN, r²SCAN+SOC) used 13 vCPU-minutes.", "A calculation may also rest on runs that weren't added for it."]}}